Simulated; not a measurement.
{"formula": "Na2LiCrBr6", "space_group": "R3", "property": "magnetic ground state among collinear orders", "method": {"name": "r²SCAN+U+rVV10 (U = 1 eV on Cr)", "program": "dft", "known_error": "On oxides and halides with a U in our tests, it told rightly whether a magnet has a net moment or is an antiferromagnet in 158 of 184, missed measured ordered moments by 0.3 μB on average, and gave an order to 10 of 11 that really have none. Its competing phases and elements may have used any of our builds. Put on one zero, their energies agreed within 0.13 meV per atom in nine of ten, but about one magnetic run in fifty ended in another state."}, "notes": ["The moments are spins alone, and a site's is that within a sphere whose radius is about 0.4 of its atom's shortest bond.", "A label such as Br1 counts that element's sites, in the structure's order.", "In our tests on five chlorides and bromides, the gap in r²SCAN with a U was up to 1.5 eV too narrow."], "caution": "Some of these results are doubtful; see the notes after them.", "structure": {"cell": {"a": 6.789, "c": 20.315}, "sites": [["Na", "3a", 0, 0, 0], ["Na", "3a", 0, 0, 0.4948], ["Li", "3a", 0, 0, 0.1669], ["Cr", "3a", 0, 0, 0.8245], ["Br", "9b", 0.0171, 0.7069, 0.8991], ["Br", "9b", 0.0086, 0.309, 0.7529]], "relaxed_in": "r²SCAN+U+rVV10 (U = 1 eV on Cr)", "starting_structure": "a calculated one from the Alexandria database"}, "values": {"magnetic_order": "ferromagnetic", "kind_of_order_is_decided_in_this_method": false, "net_moment_μB_per_formula_unit": 3.0, "magnetisation_T": 0.13, "site_moments_μB": {"Cr": 2.93, "Br1": -0.03}, "list_of_orders": [{"order": "parallel spins", "energy_meV_per_magnetic_atom": 0}, {"order": "spins opposed in none of the Cr–Cr pairs at 6.79 Å and all at 7.82 Å", "energy_meV_per_magnetic_atom": 0.4}, {"order": "spins opposed in 2/3 of the Cr–Cr pairs at 6.79 Å and 1/3 at 7.82 Å", "energy_meV_per_magnetic_atom": 1.0}, {"order": "spins opposed in 2/3 of the Cr–Cr pairs at 6.79 Å and half at 7.82 Å", "energy_meV_per_magnetic_atom": 1.0}]}, "ground_state": {"method": "r²SCAN+U+rVV10", "program": "dft", "energy_above_hull_meV_per_atom": 34}, "notes_on_the_results": {"notes": ["By their coarse meshes of k-points, the list's energies can be several meV off.", "The magnetic order is undecided, since the lowest states are too close to rank with confidence. One of them has opposed spins and no net moment, and the values are for another.", "This is the lowest state found from six collinear starts. The list's distances and energies, per Cr, are from rougher runs with fewer k-points, on the structure relaxed from parallel spins. With the full k-points, and relaxed only where that promised a gain, the best other state lies 0.4 meV per Cr higher. The gap depends on the order: in r²SCAN+U+rVV10 and on the same k-points, another state, with opposed spins and no net moment, has a gap that is 0.06 eV wider. The list leaves out further states, from +1.1 up."]}}